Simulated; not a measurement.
{"formula": "MoRu3", "space_group": "P-6m2", "property": "dilute substitutional solute", "of": {"solute": "Co"}, "method": {"name": "r²SCAN supercell, relaxed in a fixed cell and corrected for its strain", "program": "dft", "known_error": "In pure non-magnetic metals, plain r²SCAN missed 22 measured heats of solution by 0.13 eV on average and up to 0.5, 32 changes of volume by 0.6 Å³ and up to 3.8, with transition metals' the worst, and 18 bindings with a vacancy by 0.07 eV and up to 0.2, and all three heats at saturation were 0.3 to 0.7 eV too high; no compound was checked."}, "notes": ["One atom of Co took the place of one of Mo or Ru in a supercell of 48 atoms that repeats every 9.5 Å, and the atoms were relaxed in the fixed cell. Each of three unlike sites was calculated.", "No site between the atoms was calculated. Each relaxation kept its starting symmetry, so a lower form with less would have been missed. Zero-point motion and the entropy of vibrations are left out.", "An element's sites are numbered in the order in which the structure lists them."], "caution": "The crystal's structure or ground state is in some doubt; see the notes after the results.", "structure": {"cell": {"a": 2.729, "c": 8.698}, "sites": [["Mo", "1a", 0, 0, 0], ["Ru", "1b", 0, 0, 0.5], ["Ru", "2h", "1/3", "2/3", 0.2559]], "relaxed_in": "r²SCAN", "starting_structure": "an ordered model of a disordered alloy, made by putting other elements into a structure from the Materials Project or the Crystallography Open Database and relaxing it with the learned potential PET-OMat"}, "values": {"replaces": "Mo", "heat_of_solution_from_its_element_eV": -0.22, "chemical_potential_of_the_replaced_atom_for_that_heat_from_its_element_eV": 0.0, "heat_of_solution_at_saturation_eV": -0.22, "change_of_volume_Å3_per_solute_atom": -4.9, "solute_moment_μB": 1.2}, "ground_state": {"method": "r²SCAN", "program": "dft", "energy_above_hull_meV_per_atom": 108, "magnetic_order": "none"}, "notes_on_the_results": {"notes": ["Its heat of solution on Mo is −0.22 eV, counted from ferromagnetic fcc Co (space group Fm-3m, lower in r²SCAN than its usual form), so dissolving it gives off heat. That is for the growth of the host that favours the solute most, with a chemical potential, counted from the element at 0 K, of 0.00 eV for Mo, in equilibrium with solid MoRu₇ from our own calculations. It would be 0.50 eV on Ru2 and 0.57 eV on Ru1, in the growth that favours each. None of the compounds of Co that were calculated would form first in that growth, so the heat at saturation is the same. With little or no cost even then, it may dissolve far beyond the dilute limit, or form a compound that isn't listed. The host lies 88 meV per atom above its competing phases, which set the chemical potentials. Its own atoms' are on average that much higher, and one element's may be several times that, which would shift the heats. r²SCAN puts the magnetic metal Co too low in energy beside many of its compounds, so a heat that is counted from it may be some tenths of an eV too high, above all where the solute loses its moment.", "Relaxing moves the nearest atoms: 6 Ru by 0.03 Å inwards on average; 6 Mo by 0.06 Å inwards on average. By the cell's stress and the host's bulk modulus, each atom of Co would shrink the crystal by 4.9 Å³, or 35% of a mean atom's volume. For the fixed cell's strain, 0.02 eV has been taken off its energy there. The Co has a moment of 1.20 μB. A real solute's may fluctuate or be screened, which this calculation can't show, and its size and heat depend on it. The cell has a net moment of 0.58 μB, along the solute's.", "The remaining notes are on the crystal's structure and ground state.", "The crystal lies 108 meV per atom above another structure of this formula, one from the Materials Project in space group P6_3/mmc."]}, "run_times": {"this_property": ["Choice of a supercell: 4 s on 16 vCPUs (AMD EPYC).", "r²SCAN single point, 3 runs (4 atoms, 2,592 k-points): 11 to 38 s each on 4 vCPUs, summing to 61 s.", "r²SCAN single point, 6 runs (48 atoms, spin-polarised): from 39 s (25 k-points) to 4.5 min (6×6×6 k-mesh) on 16 vCPUs (AMD EPYC), summing to 16 min.", "r²SCAN relaxation in a fixed cell, 9 runs (48 atoms, 25 k-points): from 20 s (4 steps) to 59 s (spin-polarised, 5 steps) on 16 vCPUs (AMD EPYC), summing to 5.8 min.", "Together these used 5.8 vCPU-hours.", "Its runs, timed or not, include those on the perfect crystal, but not any shared ones behind its elements' energies and its competing phases."]}}